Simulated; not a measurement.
{"formula": "Rb2Li2ThSe4", "space_group": "C2/m", "property": "spin–orbit splittings at the band edges", "method": {"name": "r²SCAN with spin–orbit coupling", "program": "dft", "known_error": "In our tests on 11 semiconductors with no atom heavier than tellurium, r²SCAN's split-off energies were typically 5% under the measured ones (in Carrier and Wei, arXiv:cond-mat/0403409), while its gaps are usually too narrow, and its spin splittings have had only one test against measurement (Sakano et al., arXiv:1205.3005)."}, "notes": ["The bands, and so the gap, were made self-consistent with spin–orbit coupling, with no atom moved.", "The crystal has an inversion, which with time reversal keeps every level twofold, so no band's spins are split.", "Coordinates of k are in the reciprocal axes of the conventional cell.", "The remaining notes are on the crystal's structure and ground state.", "The gap in r²SCAN+rVV10 is typically 20 to 30% too narrow, by our tests."], "structure": {"cell": {"a": 15.662, "b": 4.323, "c": 7.955, "beta": 109.87}, "sites": [["Rb", "4i", 0.1387, 0, 0.5637], ["Li", "4i", 0.3171, 0, 0.0121], ["Th", "2a", 0, 0, 0], ["Se", "4i", 0.1961, 0, 0.1671], ["Se", "4i", 0.4818, 0, 0.2348]], "relaxed_in": "r²SCAN+rVV10", "starting_structure": "a calculated one from the Alexandria database"}, "values": {"r²SCAN_gap_without_the_coupling_eV": 2.61, "r²SCAN_gap_with_the_coupling_eV": 2.56, "valence_top_at": "Γ", "conduction_bottom_at": "zone-boundary point k = (1, 0, 0)", "valence_spin_splitting_meV": 0, "valence_spin_splitting_coefficient_α_eV_Å": 0, "conduction_spin_splitting_meV": 0, "conduction_spin_splitting_coefficient_α_eV_Å": 0}, "ground_state": {"method": "r²SCAN+rVV10", "program": "dft", "energy_above_hull_meV_per_atom": 0, "magnetic_order": "none"}, "notes_on_the_results": {"notes": ["Without the coupling, neither edge is a threefold level that lies clear of the other bands, so no split-off energy is given."]}, "run_times": {"this_property": ["r²SCAN single point, 2 runs (9 atoms): 9 s (36 k-points) and 10 s (160 k-points) on 4 vCPUs (AMD EPYC).", "r²SCAN single point with band energies (9 atoms, 36 k-points, bands at 101 k-points): 10 s on 16 vCPUs (AMD EPYC).", "r²SCAN single point with band energies, 2 runs (9 atoms, 36 k-points): 10 s (bands at 33 k-points) and 10 s (bands at 10 k-points) on 4 vCPUs (AMD EPYC).", "r²SCAN+SOC single point with band energies (9 atoms, 36 k-points, with a search for the band edges over many further k-points): 11 s on 16 vCPUs (AMD EPYC).", "Together these used 8.2 vCPU-minutes."]}}